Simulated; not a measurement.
{"fragment": "Al(iPr-amd)", "formula": "AlC8H17N2", "abbreviations": {"iPr-amd": "N,N'-diisopropylacetamidinate, C8H17N2"}, "face": "NiAl(110)", "about": "Part of a network of reactions for the thermal atomic layer deposition of NiAl on itself. The slab was cut from the crystal at rev-vdW-DF2's lattice (a = 2.881 Å), and is 6.2 Å thick, with its lowest 50% of atoms held and Al and Ni outermost. In rev-vdW-DF2 it had the lowest surface energy of 8 endings of 5 low-index faces that aren't polar, each in its smallest cell, at chemical potentials midway between those of the film's equilibria with its two neighbouring solids. In rev-vdW-DF2's tests of this slab with Cl, CO and an adatom, a finer k-mesh than the energies' moved an energy of adsorption by up to 0.02 eV (1.2%), a wider cell (where the site was the same) by 0.01 eV (1.1%), and more held layers by 0.04 eV (2.9%), where the percentages are of those energies' mean size.", "method": "Plane-wave PAW DFT. rev-vdW-DF2 made the structures and vibrations, from starts that learned potentials proposed, and r²SCAN+rVV10, optB88-vdW and RPBE are single points on those structures. optB88-vdW is close kin to rev-vdW-DF2, so their agreement shows little, and RPBE has no dispersion, so it binds large fragments too weakly. A star marks what is adsorbed. Each fragment is alone in its cell on a clean face, where a film that grows is crowded and rough. Energies are electronic, with no zero-point energy unless they say so. The slab is Al56Ni56, with its lowest 56 atoms held, in a cell of 1.64 nm² by 25 Å, with a dipole correction. Its k-mesh is 2×2 shifted for structures and 3×3 for energies, which are extrapolated from a Gaussian smearing of 0.2 eV. Each energy had a search for lower electronic states. rev-vdW-DF2's also tested for a magnet, and the other methods have spin only where it found one. Free molecules and solids were relaxed in rev-vdW-DF2 too, in cells and meshes of their own, and each method has one cutoff for them and the slab. Atoms count as bonded within 1.22 times the sum of their covalent radii plus 0.1 Å, and hollows of different stacking aren't told apart. Wavenumbers are with the slab held still, so by the reduced mass the stretch of a bond to one of its atoms is too low, by up to about half where that atom is much the lighter.", "search": "The learned potential PET-MAD relaxed 112 starts, which were made by docking it at random sites. It then tried 96 changes to the lowest. Another learned potential relaxed 144 more starts. DFT relaxed 4 of the proposed structures.", "known_errors": ["Against 9 binding energies of H, O and small molecules on Ru, Rh and Ir, derived from measurements, the mean absolute error was 0.33 eV (29% of the mean size) in rev-vdW-DF2, 0.49 (43%) in r²SCAN+rVV10, 0.33 (29%) in optB88-vdW and 0.29 (25%) in RPBE. In rev-vdW-DF2, all of them were too strong. RPBE's error is mostly that of NH₃ and two alkanes, which it binds too weakly or not at all. In rev-vdW-DF2, 7 differences between them of over 0.2 eV (0.61 on average) were 25% off, and 100% had the right sign. So rev-vdW-DF2 missed our pass mark (0.2 eV and 25%, with differences under 50% off and 85% right in sign). Trends between faces are barely tested. No measured case had a halogen, a precursor or a large ligand, or was on Mo or a compound.", "In all 26 whole reactions that were checked against tabulated enthalpies (of metal halides, carbonyls and RuO₄), all four methods put the way from the gaseous precursor to the film too far uphill, by a mean 1.6 to 1.9 eV a molecule (47% to 57% of the mean size). Their spread doesn't show this error, and how it's shared among the steps is unknown.", "A random 75 early fragments were searched again, about three times as hard and from another seed. In rev-vdW-DF2 that found a state over 0.1 eV lower (3% of a mean formation energy) in 6 of them, by at most 0.8 eV. The larger ones among them had had about 50 to 65 starts on PET-MAD, where later ones have 112."], "formation_energy_eV": {"reaction": "Al(solid) + 8 CH4(g) + 2 NH3(g) → Al(iPr-amd)* + 10.5 H2(g)", "rev-vdW-DF2": 4.28, "r²SCAN+rVV10": 5.0, "optB88-vdW": 4.0, "RPBE": 6.95, "range": "2.95 eV, 58% of their mean size (1.00 eV without RPBE)", "signs": "agree"}, "in_rev-vdW-DF2": {"bonded": "Al to 2 Al and 2 Ni", "bonds_to_the_slab_Å": {"Al1–Ni(s)": [2.4, 2.41], "Al1–Al(s)": [2.85, 2.88]}, "own_bonds_Å": {"Al1–C6": 2.35, "C2–C6": 1.5, "Al1–N7": 1.93, "C6–N7": 1.34, "N7–C8": 1.46, "C8–C10": 1.53, "C8–C14": 1.53, "Al1–N18": 1.93, "C6–N18": 1.34, "N18–C19": 1.46, "C19–C21": 1.53, "C19–C25": 1.53}, "bader_charge_e": 0.96, "bader_charges_e": {"Al1": 1.86, "C2": 0.02, "C6": 0.97, "N7": -1.38, "C8": 0.37, "C10": 0.02, "C14": 0.02, "N18": -1.37, "C19": 0.39, "C21": 0.02, "C25": 0.02}, "work_function_eV": {"clean": 4.87, "with_it": 3.78}, "d_band_centre_of_the_bonded_atoms_when_clean_eV": -1.54, "largest_move_of_a_slab_atom_Å": 0.14, "wavenumbers_cm-1": "27 27 40 47 65 75 80 86 98 110 154 180 188 216 231 235 240 266 273 289 376 406 412 429 465 500 535 565 667 786 821 864 899 900 910 921 923 1003 1011 1074 1107 1118 1120 1149 1159 1237 1296 1308 1337 1344 1348 1349 1355 1368 1368 1409 1423 1426 1430 1432 1441 1442 1444 1450 1450 1457 1494 2852 2920 2923 2931 2936 2940 2959 2991 2998 3003 3006 3007 3009 3010 3011 3011 3093", "poses_and_their_eV_above_it_on_the_structures_mesh": [["Al to 2 Al and 2 Ni", 0.0], ["Al to 2 Al and 2 Ni", 0.04]], "structure_Å": "Al1 0.00 0.00 1.85; C2 0.48 -0.22 5.66; H3 -0.49 -0.35 6.16; H4 1.14 -1.04 5.96; H5 0.91 0.73 6.02; C6 0.29 -0.16 4.18; N7 0.90 -0.94 3.27; C8 1.91 -1.98 3.46; H9 2.17 -2.29 2.43; C10 1.35 -3.23 4.14; H11 0.44 -3.58 3.62; H12 2.09 -4.04 4.11; H13 1.09 -3.05 5.20; C14 3.21 -1.47 4.08; H15 3.10 -1.21 5.14; H16 3.57 -0.58 3.54; H17 3.98 -2.25 4.00; N18 -0.54 0.70 3.56; C19 -1.33 1.73 4.23; H20 -1.27 1.56 5.32; C21 -2.80 1.62 3.82; H22 -3.40 2.36 4.35; H23 -2.91 1.81 2.74; H24 -3.20 0.62 4.03; C25 -0.76 3.12 3.93; H26 -1.33 3.89 4.47; H27 -0.83 3.34 2.85; H28 0.30 3.19 4.23; Al(s) -1.25 1.74 -0.08; Al(s) 1.17 -1.71 -0.12; Ni(s) 1.10 0.83 -0.13; Ni(s) -1.17 -0.78 -0.11"}, "run_times": ["a search for a fragment's poses with the learned potential PET-MAD (140 atoms): 2,045 s on 16 vCPUs (Intel Xeon).", "relaxations with a learned potential, and not DFT (140 atoms): 49 s on one shared H100.", "rev-vdW-DF2 relaxation of a slab, 5 runs (112 to 140 atoms): 39 to 2,259 s each on 16 vCPUs (AMD EPYC, Intel Xeon).", "rev-vdW-DF2 single point on a slab, with a search for lower electronic states, 3 runs (112 to 140 atoms): 30 to 357 s each on 16 vCPUs (AMD EPYC).", "r²SCAN+rVV10 single point on a slab, with a search for lower electronic states, 2 runs (112 to 140 atoms): 181 to 238 s each on 16 vCPUs (AMD EPYC).", "optB88-vdW single point on a slab, with a search for lower electronic states, 2 runs (112 to 140 atoms): 49 to 72 s each on 16 vCPUs (AMD EPYC).", "RPBE single point on a slab, with a search for lower electronic states, 2 runs (112 to 140 atoms): 39 to 60 s each on 16 vCPUs (AMD EPYC).", "rev-vdW-DF2 force constants of an adsorbate by finite differences in the DFT code, 5 runs (140 atoms): 762 to 1,383 s each on 16 vCPUs (AMD EPYC, Intel Xeon)."]}